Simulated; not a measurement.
{"formula": "MnCu14Ge", "space_group": "Amm2", "property": "magnetic ground state among collinear orders", "method": {"name": "r²SCAN", "program": "dft", "known_error": "On metals of V to Ni other than oxides and halides in our tests, it told rightly whether a magnet has a net moment or is an antiferromagnet in 82 of 96, made strong magnets' net moments 14% too large on average, and gave moments to 13 of 22 that have no magnetic order. Its competing phases and elements may have used any of our builds. Put on one zero, their energies agreed within 0.13 meV per atom in nine of ten, but about one magnetic run in fifty ended in another state."}, "notes": ["The moments are spins alone, and a site's is that within a sphere whose radius is about 0.4 of its atom's shortest bond.", "Plain r²SCAN's moments in the antiferromagnetic metals that we tested were about right where the measured ones are large, but 1 to 2 μB too high where those are about 2 μB or less. Plain r²SCAN also gives moments, small or large, to many metals that have no magnetic order."], "caution": "Some of these results are doubtful; see the notes after them.", "structure": {"cell": {"a": 8.356, "b": 5.092, "c": 8.918}, "sites": [["Mn", "2a", 0, 0, 0], ["Cu", "2b", 0.5, 0, 0.1735], ["Cu", "2b", 0.5, 0, 0.6717], ["Cu", "4c", 0.2503, 0, 0.3365], ["Cu", "4c", 0.2561, 0, 0.8363], ["Cu", "4d", 0, 0.2492, 0.7507], ["Cu", "4e", 0.5, 0.2484, 0.4222], ["Cu", "8f", 0.2559, 0.2484, 0.0884], ["Ge", "2a", 0, 0, 0.5035]], "relaxed_in": "r²SCAN", "starting_structure": "a calculated one from the Alexandria database"}, "values": {"magnetic_order": "antiferromagnetic", "kind_of_order_is_decided_in_this_method": true, "net_moment_μB_per_formula_unit": 0.0, "site_moments_μB": {"Mn": [3.64, -3.64], "Ge": [0.08, -0.08]}, "list_of_orders": [{"order": "the ground state's order (spins opposed in 2/3 of the Mn–Mn pairs at 5.12 Å and all at 8.36 Å)", "energy_meV_per_magnetic_atom": -110}, {"order": "spins opposed in 2/3 of the Mn–Mn pairs at 5.12 Å and none at 8.36 Å", "energy_meV_per_magnetic_atom": -104}, {"order": "spins opposed in none of the Mn–Mn pairs at 5.12 Å and all at 8.36 Å", "energy_meV_per_magnetic_atom": -10.0}, {"order": "parallel spins", "energy_meV_per_magnetic_atom": 0}]}, "ground_state": {"method": "r²SCAN", "program": "dft", "energy_above_hull_meV_per_atom": 29}, "notes_on_the_results": {"notes": ["By their coarse meshes of k-points, the list's energies can be several meV off.", "Spins are parallel out to 5.09 Å, and opposed in all of the Mn–Mn pairs at 5.13 Å. The spins form alternating (102) layers, 3.9 Å apart.", "This is the lowest state found from six collinear starts. The list's distances and energies, per Mn, are from rougher runs with fewer k-points, on the structure relaxed from parallel spins. With the two compared states relaxed and with the full k-points, this state lies 94 meV per Mn below parallel spins. The list leaves out further states, from −63 up."]}}